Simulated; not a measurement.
{"series": "XPS lines: the O vacancy in a stack of orthorhombic Hf₀.₅Zr₀.₅O₂(100) on amorphous SiO₂, by its depth at interface 2, orthorhombic Hf₀.₅Zr₀.₅O₂(100) over amorphous SiO₂", "what_changes": "its depth. The atom with the hole differs too, as each member says", "about": "These values are gathered from the members' own records, and the series may have further members that aren't given here. A pair of members is compared in the methods that have both. The methods disagree on it if two put it in opposite orders, each by more than any stated margin, and it's otherwise too close to tell if one is within that margin. Signs are counted likewise. A percentage is null where the mean size is within the margin. Agreement between methods doesn't show that they're right.", "quantities": [{"quantity": "the change that the defect makes in an atom's O 1s binding energy, in eV, with the defect in charge +2", "methods_and_checks": ["XPS binding energies by ΔSCF in VASP 6.6.1, with plane waves to 420 eV and PAW potentials, in the screened hybrid HSE06, the meta-GGA r²SCAN and the GGA PBEsol, each self-consistent. A binding energy is the total energy with one core electron taken from one atom, less the ground state's, with the atoms held. The valence electrons relax about the hole. The hole is spherical and has no spin, and the other core electrons are frozen, so there are no multiplets, spin–orbit splittings, satellites or widths. The structures were relaxed beforehand in our DFT code's HSE06. The runs have the one k-point (¼, ¼, ¼). The electron leaves the cell, and the hole's periodic images are removed by this study's own solution of Komsa and Pasquarello's model, with the layers' calculated optical permittivities. That leaves a lone hole at its nearest interface, with the thick layer on each side going on for ever, and with any layer of under 8.5 Å between them as it is. No layer has free carriers. The defect has the lowest form that a search found near its site, from starts that were built by rule or proposed by learned potentials. It's named as it was built, and its bonds show what it became. Only a few of the added and near atoms have a hole. Most near ones were picked for a bond to an added atom or for the largest change of their potential in our DFT code, so they aren't typical. Each charge has the spin that a search for lower electronic states found in our DFT code, and keeps it with the hole. Of the charges that stayed at the defect, those given are up to three that HSE06 has lowest as the Fermi level crosses the gap of orthorhombic Hf₀.₅Zr₀.₅O₂, with the one at its top, and the neutral one of a bare O vacancy. None under −4 was tried, and those over +4 only for some impurities and added protons. The defect's own images are removed by that model too, with static permittivities, and its cell is lined up with the clean stack at the far atoms. Each binding energy is calculated as a difference from the same line in a gas, and put on an absolute scale by the measured O 1s at 539.9 eV in H₂O (as given in Huang, J. Chem. Theory Comput., 20, 7990, 2024). A shift uses no measured value. The valence edge of orthorhombic Hf₀.₅Zr₀.₅O₂ is its bulk's, at the layer's middle in the clean stack, in each functional's own bands, and a crystal's includes spin–orbit coupling. Its distance from this cell's last filled level is our DFT code's, with r²SCAN's for PBEsol. A measurement from the Fermi level is higher by that level's height over the edge. Against measurements, this study's HSE06 values (r²SCAN's at metals) were off on average by 0.32 eV (28.4%) in 55 shifts of atoms at interfaces or defects (with the right sign in 50 of the 51 of 0.3 eV or more), 0.33 eV (12.1%) in 16 shifts between layers (with the right sign in 16 of the 16 of 0.3 eV or more) and 0.42 eV (42% of a typical shift of 1 eV) in 38 lines counted from another element's or from a metal's Fermi level. Our marks are 25% with nine right signs in ten for each of the first two groups, and 0.5 eV for the third. By those, the first misses. Without GeO₂'s values, whose miss led us to change Ge's PAW file, the first group was 0.29 eV (26.6%) off, and the first misses. 49 more measured values have no calculated one. A measured peak's assignment to a bonding is itself often inferred, and some were measured on another shell, as Ga's and Ge's 3d. Of the shifts in the first two groups, O's 12 were 0.50 eV (32.1%) off. As a test of the frozen core, HSE06's shifts between gas molecules were set against all-electron ΔSCF in PySCF: O 1s was, on average over 15 shifts, 0.02 eV (1%) off. Each value is one atom's, in one small model, and atoms of one bonding differ by a few tenths of an eV in a glass. The core is frozen but for the hole."], "members": [{"member": "a vacancy of O (built at O204), 5.8 Å into the amorphous SiO₂ from interface 2: O202, 1.8 Å from the defect's centre, with bonds to two Si", "HSE06": 2.91, "r²SCAN": 2.83, "PBEsol": 2.62}, {"member": "a vacancy of O (built at O221), 4.6 Å into the amorphous SiO₂ from interface 2: O253, 4.7 Å from the defect's centre, with bonds to three Si", "note": "With the defect in charge +2, Si173 lies 1.4 Å from its own site in the clean stack.", "HSE06": 2.97, "r²SCAN": 2.91, "PBEsol": 2.8}, {"member": "a vacancy of O (built at O133), 3.3 Å into the amorphous SiO₂ from interface 2: O189, 4.5 Å from the defect's centre, with bonds to three Si", "HSE06": 2.91, "r²SCAN": 2.85, "PBEsol": 2.74}, {"member": "a vacancy of O (built at O258), 2.1 Å into the amorphous SiO₂ from interface 2: O111, 3.7 Å from the defect's centre, with bonds to one Hf, one Si and one Zr", "note": "With the defect in charge +2, 8 bonds beyond the defect's own atoms have formed or broken, so the changes include a rearrangement of the stack."}, {"member": "a vacancy of O (built at O230), 0.7 Å into the amorphous SiO₂ from interface 2: O143, 4.4 Å from the defect's centre, with bonds to two Si", "note": "With the defect in charge +2, O143 lies 1.8 Å from its own site in the clean stack. Going by the potential at this atom in our DFT code's HSE06, a cell of twice the area would add -0.11 eV to its line.", "HSE06": 0.86, "r²SCAN": 0.87, "PBEsol": 0.79}, {"member": "a vacancy of O (built at O223), 0.3 Å into the orthorhombic Hf₀.₅Zr₀.₅O₂ from interface 2: O124, 2.1 Å from the defect's centre, with bonds to one Hf, one Si and one Zr", "note": "With the defect in charge +2, the defect has rebonded, and left the site at which it was built; O124 lies 1.4 Å from its own site in the clean stack; O227 lies 2.1 Å from its own site in the clean stack; O227 has moved onto the site of O223; 5 bonds beyond the defect's own atoms have formed or broken, so the changes include a rearrangement of the stack.", "HSE06": 1.84, "r²SCAN": 1.79, "PBEsol": 1.66}, {"member": "a vacancy of O (built at O223), 0.3 Å into the orthorhombic Hf₀.₅Zr₀.₅O₂ from interface 2: O227, 0.5 Å from the defect's centre, with bonds to one Hf, one Si and one Zr", "note": "With the defect in charge +2, the defect has rebonded, and left the site at which it was built; O124 lies 1.4 Å from its own site in the clean stack; O227 lies 2.1 Å from its own site in the clean stack; O227 has moved onto the site of O223; 5 bonds beyond the defect's own atoms have formed or broken, so the changes include a rearrangement of the stack. Going by the potential at this atom in our DFT code's HSE06, a cell of twice the area would add +0.11 eV to its line.", "HSE06": 0.91, "r²SCAN": 0.89, "PBEsol": 0.81}, {"member": "a vacancy of O (built at O136), 0.4 Å into the orthorhombic Hf₀.₅Zr₀.₅O₂ from interface 2: O230, 3.8 Å from the defect's centre, with bonds to one Hf, one Si and one Zr", "note": "With the defect in charge +2, O230 lies 1.3 Å from its own site in the clean stack.", "HSE06": 1.08, "r²SCAN": 1.03}, {"member": "a vacancy of O (built at O122), 1.8 Å into the orthorhombic Hf₀.₅Zr₀.₅O₂ from interface 2: O208, 2.0 Å from the defect's centre, with bonds to one Hf, one Si and one Zr", "HSE06": 1.43, "r²SCAN": 1.38, "PBEsol": 1.27}, {"member": "a vacancy of O (built at O122), 1.8 Å into the orthorhombic Hf₀.₅Zr₀.₅O₂ from interface 2: O91, 2.2 Å from the defect's centre, with bonds to two Zr and one Hf", "HSE06": 0.97, "r²SCAN": 0.92, "PBEsol": 0.85}, {"member": "a vacancy of O (built at O91), 3.0 Å into the orthorhombic Hf₀.₅Zr₀.₅O₂ from interface 2: O112, 2.1 Å from the defect's centre, with bonds to two Hf and two Zr", "HSE06": 0.42, "r²SCAN": 0.39, "PBEsol": 0.33}, {"member": "a vacancy of O (built at O91), 3.0 Å into the orthorhombic Hf₀.₅Zr₀.₅O₂ from interface 2: O60, 2.5 Å from the defect's centre, with bonds to two Hf and one Zr", "HSE06": 0.61, "r²SCAN": 0.57, "PBEsol": 0.51}, {"member": "a vacancy of O (built at O87), 4.5 Å into the orthorhombic Hf₀.₅Zr₀.₅O₂ from interface 2: O68, 2.3 Å from the defect's centre, with bonds to two Hf and two Zr", "note": "With the defect in charge +2, 4 bonds beyond the defect's own atoms have formed or broken, so the changes include a rearrangement of the stack.", "HSE06": 0.48, "r²SCAN": 0.45, "PBEsol": 0.38}, {"member": "a vacancy of O (built at O87), 4.5 Å into the orthorhombic Hf₀.₅Zr₀.₅O₂ from interface 2: O91, 2.4 Å from the defect's centre, with bonds to two Zr and one Hf", "note": "With the defect in charge +2, 4 bonds beyond the defect's own atoms have formed or broken, so the changes include a rearrangement of the stack.", "HSE06": 0.8, "r²SCAN": 0.74, "PBEsol": 0.69}, {"member": "a vacancy of O (built at O60), 5.7 Å into the orthorhombic Hf₀.₅Zr₀.₅O₂ from interface 2: O75, 2.6 Å from the defect's centre, with bonds to two Hf and two Zr", "note": "With the defect in charge +2, the defect has rebonded, and left the site at which it was built; O91 lies 2.5 Å from its own site in the clean stack; O91 has moved onto the site of O60.", "HSE06": 0.43, "r²SCAN": 0.39, "PBEsol": 0.35}, {"member": "a vacancy of O (built at O60), 5.7 Å into the orthorhombic Hf₀.₅Zr₀.₅O₂ from interface 2: O91, 0.3 Å from the defect's centre, with bonds to two Hf and one Zr", "note": "With the defect in charge +2, the defect has rebonded, and left the site at which it was built; O91 lies 2.5 Å from its own site in the clean stack; O91 has moved onto the site of O60.", "HSE06": 1.16, "r²SCAN": 1.09}]}, {"quantity": "the change that the defect makes in an atom's O 1s binding energy, in eV, with the defect in charge 0", "methods_and_checks": ["XPS binding energies by ΔSCF in VASP 6.6.1, with plane waves to 420 eV and PAW potentials, in the screened hybrid HSE06, the meta-GGA r²SCAN and the GGA PBEsol, each self-consistent. A binding energy is the total energy with one core electron taken from one atom, less the ground state's, with the atoms held. The valence electrons relax about the hole. The hole is spherical and has no spin, and the other core electrons are frozen, so there are no multiplets, spin–orbit splittings, satellites or widths. The structures were relaxed beforehand in our DFT code's HSE06. The runs have the one k-point (¼, ¼, ¼). The electron leaves the cell, and the hole's periodic images are removed by this study's own solution of Komsa and Pasquarello's model, with the layers' calculated optical permittivities. That leaves a lone hole at its nearest interface, with the thick layer on each side going on for ever, and with any layer of under 8.5 Å between them as it is. No layer has free carriers. The defect has the lowest form that a search found near its site, from starts that were built by rule or proposed by learned potentials. It's named as it was built, and its bonds show what it became. Only a few of the added and near atoms have a hole. Most near ones were picked for a bond to an added atom or for the largest change of their potential in our DFT code, so they aren't typical. Each charge has the spin that a search for lower electronic states found in our DFT code, and keeps it with the hole. Of the charges that stayed at the defect, those given are up to three that HSE06 has lowest as the Fermi level crosses the gap of orthorhombic Hf₀.₅Zr₀.₅O₂, with the one at its top, and the neutral one of a bare O vacancy. None under −4 was tried, and those over +4 only for some impurities and added protons. The defect's own images are removed by that model too, with static permittivities, and its cell is lined up with the clean stack at the far atoms. Each binding energy is calculated as a difference from the same line in a gas, and put on an absolute scale by the measured O 1s at 539.9 eV in H₂O (as given in Huang, J. Chem. Theory Comput., 20, 7990, 2024). A shift uses no measured value. The valence edge of orthorhombic Hf₀.₅Zr₀.₅O₂ is its bulk's, at the layer's middle in the clean stack, in each functional's own bands, and a crystal's includes spin–orbit coupling. Its distance from this cell's last filled level is our DFT code's, with r²SCAN's for PBEsol. A measurement from the Fermi level is higher by that level's height over the edge. Against measurements, this study's HSE06 values (r²SCAN's at metals) were off on average by 0.32 eV (28.4%) in 55 shifts of atoms at interfaces or defects (with the right sign in 50 of the 51 of 0.3 eV or more), 0.33 eV (12.1%) in 16 shifts between layers (with the right sign in 16 of the 16 of 0.3 eV or more) and 0.42 eV (42% of a typical shift of 1 eV) in 38 lines counted from another element's or from a metal's Fermi level. Our marks are 25% with nine right signs in ten for each of the first two groups, and 0.5 eV for the third. By those, the first misses. Without GeO₂'s values, whose miss led us to change Ge's PAW file, the first group was 0.29 eV (26.6%) off, and the first misses. 49 more measured values have no calculated one. A measured peak's assignment to a bonding is itself often inferred, and some were measured on another shell, as Ga's and Ge's 3d. Of the shifts in the first two groups, O's 12 were 0.50 eV (32.1%) off. As a test of the frozen core, HSE06's shifts between gas molecules were set against all-electron ΔSCF in PySCF: O 1s was, on average over 15 shifts, 0.02 eV (1%) off. Each value is one atom's, in one small model, and atoms of one bonding differ by a few tenths of an eV in a glass. The core is frozen but for the hole."], "members": [{"member": "a vacancy of O (built at O204), 5.8 Å into the amorphous SiO₂ from interface 2: O202, 2.2 Å from the defect's centre, with bonds to two Si", "HSE06": -0.12, "r²SCAN": -0.12, "PBEsol": -0.11}, {"member": "a vacancy of O (built at O221), 4.6 Å into the amorphous SiO₂ from interface 2: O253, 5.2 Å from the defect's centre, with bonds to two Si", "HSE06": -0.04, "r²SCAN": -0.04, "PBEsol": -0.03}, {"member": "a vacancy of O (built at O133), 3.3 Å into the amorphous SiO₂ from interface 2: O189, 4.9 Å from the defect's centre, with bonds to two Si", "HSE06": -0.03, "r²SCAN": -0.03, "PBEsol": -0.03}, {"member": "a vacancy of O (built at O258), 2.1 Å into the amorphous SiO₂ from interface 2: O111, 4.9 Å from the defect's centre, with bonds to two Hf and two Zr", "HSE06": -0.02, "r²SCAN": -0.02, "PBEsol": -0.02}, {"member": "a vacancy of O (built at O230), 0.7 Å into the amorphous SiO₂ from interface 2: O143, 5.1 Å from the defect's centre, with bonds to one Hf and one Zr", "note": "With the defect in charge 0, Si153 lies 1.7 Å from its own site in the clean stack. Going by the potential at this atom in our DFT code's HSE06, a cell of twice the area would add -0.13 eV to its line.", "HSE06": -1.78, "r²SCAN": -1.74, "PBEsol": -1.63}, {"member": "a vacancy of O (built at O223), 0.3 Å into the orthorhombic Hf₀.₅Zr₀.₅O₂ from interface 2: O124, 3.0 Å from the defect's centre, with bonds to two Zr and one Hf", "HSE06": -0.03, "r²SCAN": -0.04, "PBEsol": -0.02}, {"member": "a vacancy of O (built at O223), 0.3 Å into the orthorhombic Hf₀.₅Zr₀.₅O₂ from interface 2: O227, 2.0 Å from the defect's centre, with bonds to one Hf, one Si and one Zr", "HSE06": -0.34, "r²SCAN": -0.32, "PBEsol": -0.31}, {"member": "a vacancy of O (built at O136), 0.4 Å into the orthorhombic Hf₀.₅Zr₀.₅O₂ from interface 2: O230, 4.9 Å from the defect's centre, with bonds to one Hf and one Si", "HSE06": 0.04, "r²SCAN": 0.04, "PBEsol": 0.04}, {"member": "a vacancy of O (built at O122), 1.8 Å into the orthorhombic Hf₀.₅Zr₀.₅O₂ from interface 2: O208, 2.5 Å from the defect's centre, with bonds to one Si and one Zr", "HSE06": -0.14, "r²SCAN": -0.1, "PBEsol": -0.07}, {"member": "a vacancy of O (built at O122), 1.8 Å into the orthorhombic Hf₀.₅Zr₀.₅O₂ from interface 2: O91, 2.4 Å from the defect's centre, with bonds to two Zr and one Hf", "HSE06": 0.32, "r²SCAN": 0.29, "PBEsol": 0.31}, {"member": "a vacancy of O (built at O91), 3.0 Å into the orthorhombic Hf₀.₅Zr₀.₅O₂ from interface 2: O112, 2.3 Å from the defect's centre, with bonds to two Hf and two Zr", "HSE06": 0.0, "r²SCAN": 0.0, "PBEsol": 0.0}, {"member": "a vacancy of O (built at O91), 3.0 Å into the orthorhombic Hf₀.₅Zr₀.₅O₂ from interface 2: O60, 2.7 Å from the defect's centre, with bonds to two Hf and one Zr", "HSE06": -0.02, "r²SCAN": -0.01, "PBEsol": 0.04}, {"member": "a vacancy of O (built at O87), 4.5 Å into the orthorhombic Hf₀.₅Zr₀.₅O₂ from interface 2: O68, 2.5 Å from the defect's centre, with bonds to two Hf and two Zr", "HSE06": 0.0, "r²SCAN": 0.01, "PBEsol": 0.01}, {"member": "a vacancy of O (built at O87), 4.5 Å into the orthorhombic Hf₀.₅Zr₀.₅O₂ from interface 2: O91, 2.9 Å from the defect's centre, with bonds to two Hf and one Zr", "HSE06": -0.15, "r²SCAN": -0.14, "PBEsol": -0.12}, {"member": "a vacancy of O (built at O60), 5.7 Å into the orthorhombic Hf₀.₅Zr₀.₅O₂ from interface 2: O75, 2.5 Å from the defect's centre, with bonds to two Hf and two Zr", "HSE06": 0.04, "r²SCAN": 0.05, "PBEsol": 0.06}, {"member": "a vacancy of O (built at O60), 5.7 Å into the orthorhombic Hf₀.₅Zr₀.₅O₂ from interface 2: O91, 2.7 Å from the defect's centre, with bonds to two Hf and one Zr", "HSE06": -0.07, "r²SCAN": -0.05, "PBEsol": -0.04}], "agreement": {"margin": 0.1, "all methods": {"on_each_member's_sign": {"agree": 5, "disagree": 0, "too_close_to_tell": 11}, "on_each_pair's_order": {"agree": 53, "disagree": 0, "too_close_to_tell": 67}}, "r²SCAN against HSE06": {"on_each_member's_sign": {"agree": 5, "disagree": 0, "too_close_to_tell": 11}, "on_each_pair's_order": {"agree": 56, "disagree": 0, "too_close_to_tell": 64}, "mean_difference": 0.0075, "mean_absolute_difference_as_percent_of_the_mean_size": 6.4, "mean_absolute_difference_in_changes_between_members_as_percent_of_their_mean_size": 5.5}, "PBEsol against HSE06": {"on_each_member's_sign": {"agree": 5, "disagree": 0, "too_close_to_tell": 11}, "on_each_pair's_order": {"agree": 54, "disagree": 0, "too_close_to_tell": 66}, "mean_difference": 0.0263, "mean_absolute_difference_as_percent_of_the_mean_size": 14.0, "mean_absolute_difference_in_changes_between_members_as_percent_of_their_mean_size": 11.2}}}, {"quantity": "the change that the defect makes in an atom's Si 2p binding energy, in eV, with the defect in charge 0", "methods_and_checks": ["XPS binding energies by ΔSCF in VASP 6.6.1, with plane waves to 420 eV and PAW potentials, in the screened hybrid HSE06, the meta-GGA r²SCAN and the GGA PBEsol, each self-consistent. A binding energy is the total energy with one core electron taken from one atom, less the ground state's, with the atoms held. The valence electrons relax about the hole. The hole is spherical and has no spin, and the other core electrons are frozen, so there are no multiplets, spin–orbit splittings, satellites or widths. The structures were relaxed beforehand in our DFT code's HSE06. The runs have the one k-point (¼, ¼, ¼). The electron leaves the cell, and the hole's periodic images are removed by this study's own solution of Komsa and Pasquarello's model, with the layers' calculated optical permittivities. That leaves a lone hole at its nearest interface, with the thick layer on each side going on for ever, and with any layer of under 8.5 Å between them as it is. No layer has free carriers. The defect has the lowest form that a search found near its site, from starts that were built by rule or proposed by learned potentials. It's named as it was built, and its bonds show what it became. Only a few of the added and near atoms have a hole. Most near ones were picked for a bond to an added atom or for the largest change of their potential in our DFT code, so they aren't typical. Each charge has the spin that a search for lower electronic states found in our DFT code, and keeps it with the hole. Of the charges that stayed at the defect, those given are up to three that HSE06 has lowest as the Fermi level crosses the gap of orthorhombic Hf₀.₅Zr₀.₅O₂, with the one at its top, and the neutral one of a bare O vacancy. None under −4 was tried, and those over +4 only for some impurities and added protons. The defect's own images are removed by that model too, with static permittivities, and its cell is lined up with the clean stack at the far atoms. Each binding energy is calculated as a difference from the same line in a gas, and put on an absolute scale by the measured Si 2p at 107.3 eV in SiH₄ (as given in Ozaki, arXiv:1607.05544, 2016). A shift uses no measured value. The valence edge of orthorhombic Hf₀.₅Zr₀.₅O₂ is its bulk's, at the layer's middle in the clean stack, in each functional's own bands, and a crystal's includes spin–orbit coupling. Its distance from this cell's last filled level is our DFT code's, with r²SCAN's for PBEsol. A measurement from the Fermi level is higher by that level's height over the edge. Against measurements, this study's HSE06 values (r²SCAN's at metals) were off on average by 0.32 eV (28.4%) in 55 shifts of atoms at interfaces or defects (with the right sign in 50 of the 51 of 0.3 eV or more), 0.33 eV (12.1%) in 16 shifts between layers (with the right sign in 16 of the 16 of 0.3 eV or more) and 0.42 eV (42% of a typical shift of 1 eV) in 38 lines counted from another element's or from a metal's Fermi level. Our marks are 25% with nine right signs in ten for each of the first two groups, and 0.5 eV for the third. By those, the first misses. Without GeO₂'s values, whose miss led us to change Ge's PAW file, the first group was 0.29 eV (26.6%) off, and the first misses. 49 more measured values have no calculated one. A measured peak's assignment to a bonding is itself often inferred, and some were measured on another shell, as Ga's and Ge's 3d. Of the shifts in the first two groups, Si's 36 were 0.20 eV (10.8%) off. As a test of the frozen core, HSE06's shifts between gas molecules were set against all-electron ΔSCF in PySCF: Si 2p was, on average over 5 shifts, 0.26 eV (12%) too large. Each value is one atom's, in one small model, and atoms of one bonding differ by a few tenths of an eV in a glass. The core is frozen but for the hole."], "members": [{"member": "a vacancy of O (built at O204), 5.8 Å into the amorphous SiO₂ from interface 2: Si167, 1.2 Å from the defect's centre, with bonds to three O and one Si", "HSE06": -0.66, "r²SCAN": -0.72, "PBEsol": -0.62}, {"member": "a vacancy of O (built at O204), 5.8 Å into the amorphous SiO₂ from interface 2: Si183, 1.3 Å from the defect's centre, with bonds to three O and one Si", "HSE06": -0.66, "r²SCAN": -0.71, "PBEsol": -0.61}, {"member": "a vacancy of O (built at O221), 4.6 Å into the amorphous SiO₂ from interface 2: Si173, 1.2 Å from the defect's centre, with bonds to three O and one Si", "HSE06": -0.38, "r²SCAN": -0.43, "PBEsol": -0.35}, {"member": "a vacancy of O (built at O221), 4.6 Å into the amorphous SiO₂ from interface 2: Si184, 1.3 Å from the defect's centre, with bonds to three O and one Si", "HSE06": -0.47, "r²SCAN": -0.52, "PBEsol": -0.43}, {"member": "a vacancy of O (built at O133), 3.3 Å into the amorphous SiO₂ from interface 2: Si161, 1.4 Å from the defect's centre, with bonds to three O and one Si", "HSE06": -0.63, "r²SCAN": -0.68, "PBEsol": -0.58}, {"member": "a vacancy of O (built at O133), 3.3 Å into the amorphous SiO₂ from interface 2: Si184, 1.3 Å from the defect's centre, with bonds to three O and one Si", "HSE06": -0.58, "r²SCAN": -0.63, "PBEsol": -0.54}, {"member": "a vacancy of O (built at O258), 2.1 Å into the amorphous SiO₂ from interface 2: Si174, 1.4 Å from the defect's centre, with bonds to three O and one Si", "HSE06": -0.49, "r²SCAN": -0.54, "PBEsol": -0.44}, {"member": "a vacancy of O (built at O258), 2.1 Å into the amorphous SiO₂ from interface 2: Si184, 1.3 Å from the defect's centre, with bonds to three O and one Si", "HSE06": -0.54, "r²SCAN": -0.59, "PBEsol": -0.52}, {"member": "a vacancy of O (built at O230), 0.7 Å into the amorphous SiO₂ from interface 2: Si153, 3.3 Å from the defect's centre, with bonds to three O and one Si", "note": "With the defect in charge 0, Si153 lies 1.7 Å from its own site in the clean stack. ", "HSE06": -0.66, "r²SCAN": -0.7, "PBEsol": -0.58}, {"member": "a vacancy of O (built at O223), 0.3 Å into the orthorhombic Hf₀.₅Zr₀.₅O₂ from interface 2: Si174, 1.3 Å from the defect's centre, with bonds to three O and one Hf", "HSE06": -1.23, "r²SCAN": -1.28, "PBEsol": -1.12}], "agreement": {"margin": 0.1, "all methods": {"on_each_member's_sign": {"agree": 10, "disagree": 0}, "on_each_pair's_order": {"agree": 24, "disagree": 0, "too_close_to_tell": 21}}, "r²SCAN against HSE06": {"on_each_member's_sign": {"agree": 10, "disagree": 0}, "on_each_pair's_order": {"agree": 28, "disagree": 0, "too_close_to_tell": 17}, "mean_difference": -0.05, "mean_absolute_difference_as_percent_of_the_mean_size": 7.9, "mean_absolute_difference_in_changes_between_members_as_percent_of_their_mean_size": 1.8}, "PBEsol against HSE06": {"on_each_member's_sign": {"agree": 10, "disagree": 0}, "on_each_pair's_order": {"agree": 24, "disagree": 0, "too_close_to_tell": 21}, "mean_difference": 0.051, "mean_absolute_difference_as_percent_of_the_mean_size": 8.1, "mean_absolute_difference_in_changes_between_members_as_percent_of_their_mean_size": 12.2}}}, {"quantity": "the change that the defect makes in an atom's Si 2p binding energy, in eV, with the defect in charge +2", "methods_and_checks": ["XPS binding energies by ΔSCF in VASP 6.6.1, with plane waves to 420 eV and PAW potentials, in the screened hybrid HSE06, the meta-GGA r²SCAN and the GGA PBEsol, each self-consistent. A binding energy is the total energy with one core electron taken from one atom, less the ground state's, with the atoms held. The valence electrons relax about the hole. The hole is spherical and has no spin, and the other core electrons are frozen, so there are no multiplets, spin–orbit splittings, satellites or widths. The structures were relaxed beforehand in our DFT code's HSE06. The runs have the one k-point (¼, ¼, ¼). The electron leaves the cell, and the hole's periodic images are removed by this study's own solution of Komsa and Pasquarello's model, with the layers' calculated optical permittivities. That leaves a lone hole at its nearest interface, with the thick layer on each side going on for ever, and with any layer of under 8.5 Å between them as it is. No layer has free carriers. The defect has the lowest form that a search found near its site, from starts that were built by rule or proposed by learned potentials. It's named as it was built, and its bonds show what it became. Only a few of the added and near atoms have a hole. Most near ones were picked for a bond to an added atom or for the largest change of their potential in our DFT code, so they aren't typical. Each charge has the spin that a search for lower electronic states found in our DFT code, and keeps it with the hole. Of the charges that stayed at the defect, those given are up to three that HSE06 has lowest as the Fermi level crosses the gap of orthorhombic Hf₀.₅Zr₀.₅O₂, with the one at its top, and the neutral one of a bare O vacancy. None under −4 was tried, and those over +4 only for some impurities and added protons. The defect's own images are removed by that model too, with static permittivities, and its cell is lined up with the clean stack at the far atoms. Each binding energy is calculated as a difference from the same line in a gas, and put on an absolute scale by the measured Si 2p at 107.3 eV in SiH₄ (as given in Ozaki, arXiv:1607.05544, 2016). A shift uses no measured value. The valence edge of orthorhombic Hf₀.₅Zr₀.₅O₂ is its bulk's, at the layer's middle in the clean stack, in each functional's own bands, and a crystal's includes spin–orbit coupling. Its distance from this cell's last filled level is our DFT code's, with r²SCAN's for PBEsol. A measurement from the Fermi level is higher by that level's height over the edge. Against measurements, this study's HSE06 values (r²SCAN's at metals) were off on average by 0.32 eV (28.4%) in 55 shifts of atoms at interfaces or defects (with the right sign in 50 of the 51 of 0.3 eV or more), 0.33 eV (12.1%) in 16 shifts between layers (with the right sign in 16 of the 16 of 0.3 eV or more) and 0.42 eV (42% of a typical shift of 1 eV) in 38 lines counted from another element's or from a metal's Fermi level. Our marks are 25% with nine right signs in ten for each of the first two groups, and 0.5 eV for the third. By those, the first misses. Without GeO₂'s values, whose miss led us to change Ge's PAW file, the first group was 0.29 eV (26.6%) off, and the first misses. 49 more measured values have no calculated one. A measured peak's assignment to a bonding is itself often inferred, and some were measured on another shell, as Ga's and Ge's 3d. Of the shifts in the first two groups, Si's 36 were 0.20 eV (10.8%) off. As a test of the frozen core, HSE06's shifts between gas molecules were set against all-electron ΔSCF in PySCF: Si 2p was, on average over 5 shifts, 0.26 eV (12%) too large. Each value is one atom's, in one small model, and atoms of one bonding differ by a few tenths of an eV in a glass. The core is frozen but for the hole."], "members": [{"member": "a vacancy of O (built at O204), 5.8 Å into the amorphous SiO₂ from interface 2: Si167, 2.0 Å from the defect's centre, with bonds to three O", "HSE06": 3.06}, {"member": "a vacancy of O (built at O221), 4.6 Å into the amorphous SiO₂ from interface 2: Si173, 2.9 Å from the defect's centre, with bonds to four O", "note": "With the defect in charge +2, Si173 lies 1.4 Å from its own site in the clean stack.", "HSE06": 1.8, "r²SCAN": 1.75, "PBEsol": 1.68}, {"member": "a vacancy of O (built at O221), 4.6 Å into the amorphous SiO₂ from interface 2: Si184, 2.3 Å from the defect's centre, with bonds to four O", "note": "With the defect in charge +2, Si173 lies 1.4 Å from its own site in the clean stack.", "HSE06": 0.76, "r²SCAN": 0.73, "PBEsol": 0.67}, {"member": "a vacancy of O (built at O133), 3.3 Å into the amorphous SiO₂ from interface 2: Si161, 2.8 Å from the defect's centre, with bonds to four O", "HSE06": 2.07, "r²SCAN": 2.01, "PBEsol": 1.92}, {"member": "a vacancy of O (built at O258), 2.1 Å into the amorphous SiO₂ from interface 2: Si174, 2.1 Å from the defect's centre, with bonds to four O", "note": "With the defect in charge +2, 8 bonds beyond the defect's own atoms have formed or broken, so the changes include a rearrangement of the stack.", "HSE06": -0.07, "r²SCAN": -0.1}, {"member": "a vacancy of O (built at O258), 2.1 Å into the amorphous SiO₂ from interface 2: Si184, 2.1 Å from the defect's centre, with bonds to three O", "note": "With the defect in charge +2, 8 bonds beyond the defect's own atoms have formed or broken, so the changes include a rearrangement of the stack."}, {"member": "a vacancy of O (built at O230), 0.7 Å into the amorphous SiO₂ from interface 2: Si153, 2.9 Å from the defect's centre, with bonds to four O", "note": "With the defect in charge +2, O143 lies 1.8 Å from its own site in the clean stack. ", "HSE06": 0.76, "r²SCAN": 0.73, "PBEsol": 0.69}, {"member": "a vacancy of O (built at O223), 0.3 Å into the orthorhombic Hf₀.₅Zr₀.₅O₂ from interface 2: Si174, 1.5 Å from the defect's centre, with bonds to four O", "note": "With the defect in charge +2, the defect has rebonded, and left the site at which it was built; O124 lies 1.4 Å from its own site in the clean stack; O227 lies 2.1 Å from its own site in the clean stack; O227 has moved onto the site of O223; 5 bonds beyond the defect's own atoms have formed or broken, so the changes include a rearrangement of the stack.", "HSE06": 0.71, "r²SCAN": 0.68, "PBEsol": 0.62}]}, {"quantity": "the change that the defect makes in an atom's Hf 4f binding energy, in eV, with the defect in charge +2", "methods_and_checks": ["XPS binding energies by ΔSCF in VASP 6.6.1, with plane waves to 420 eV and PAW potentials, in the screened hybrid HSE06, the meta-GGA r²SCAN and the GGA PBEsol, each self-consistent. A binding energy is the total energy with one core electron taken from one atom, less the ground state's, with the atoms held. The valence electrons relax about the hole. The hole is spherical and has no spin, and the other core electrons are frozen, so there are no multiplets, spin–orbit splittings, satellites or widths. The structures were relaxed beforehand in our DFT code's HSE06. The runs have the one k-point (¼, ¼, ¼). The electron leaves the cell, and the hole's periodic images are removed by this study's own solution of Komsa and Pasquarello's model, with the layers' calculated optical permittivities. That leaves a lone hole at its nearest interface, with the thick layer on each side going on for ever, and with any layer of under 8.5 Å between them as it is. No layer has free carriers. The defect has the lowest form that a search found near its site, from starts that were built by rule or proposed by learned potentials. It's named as it was built, and its bonds show what it became. Only a few of the added and near atoms have a hole. Most near ones were picked for a bond to an added atom or for the largest change of their potential in our DFT code, so they aren't typical. Each charge has the spin that a search for lower electronic states found in our DFT code, and keeps it with the hole. Of the charges that stayed at the defect, those given are up to three that HSE06 has lowest as the Fermi level crosses the gap of orthorhombic Hf₀.₅Zr₀.₅O₂, with the one at its top, and the neutral one of a bare O vacancy. None under −4 was tried, and those over +4 only for some impurities and added protons. The defect's own images are removed by that model too, with static permittivities, and its cell is lined up with the clean stack at the far atoms. Each binding energy is calculated as a difference from the same line in a gas. A shift uses no measured value. The valence edge of orthorhombic Hf₀.₅Zr₀.₅O₂ is its bulk's, at the layer's middle in the clean stack, in each functional's own bands, and a crystal's includes spin–orbit coupling. Its distance from this cell's last filled level is our DFT code's, with r²SCAN's for PBEsol. A measurement from the Fermi level is higher by that level's height over the edge. Against measurements, this study's HSE06 values (r²SCAN's at metals) were off on average by 0.32 eV (28.4%) in 55 shifts of atoms at interfaces or defects (with the right sign in 50 of the 51 of 0.3 eV or more), 0.33 eV (12.1%) in 16 shifts between layers (with the right sign in 16 of the 16 of 0.3 eV or more) and 0.42 eV (42% of a typical shift of 1 eV) in 38 lines counted from another element's or from a metal's Fermi level. Our marks are 25% with nine right signs in ten for each of the first two groups, and 0.5 eV for the third. By those, the first misses. Without GeO₂'s values, whose miss led us to change Ge's PAW file, the first group was 0.29 eV (26.6%) off, and the first misses. 49 more measured values have no calculated one. A measured peak's assignment to a bonding is itself often inferred, and some were measured on another shell, as Ga's and Ge's 3d. As a test of the frozen core, HSE06's shifts between gas molecules were set against all-electron ΔSCF in PySCF: Hf 4f was, on average over 3 shifts, 0.29 eV (21%) too large. Each value is one atom's, in one small model, and atoms of one bonding differ by a few tenths of an eV in a glass. The core is frozen but for the hole."], "members": [{"member": "a vacancy of O (built at O230), 0.7 Å into the amorphous SiO₂ from interface 2: Hf9, 2.5 Å from the defect's centre, with bonds to seven O", "note": "With the defect in charge +2, O143 lies 1.8 Å from its own site in the clean stack. ", "HSE06": 0.32, "r²SCAN": 0.29, "PBEsol": 0.27}, {"member": "a vacancy of O (built at O223), 0.3 Å into the orthorhombic Hf₀.₅Zr₀.₅O₂ from interface 2: Hf6, 2.0 Å from the defect's centre, with bonds to seven O", "note": "With the defect in charge +2, the defect has rebonded, and left the site at which it was built; O124 lies 1.4 Å from its own site in the clean stack; O227 lies 2.1 Å from its own site in the clean stack; O227 has moved onto the site of O223; 5 bonds beyond the defect's own atoms have formed or broken, so the changes include a rearrangement of the stack.", "HSE06": 0.71, "r²SCAN": 0.66, "PBEsol": 0.61}, {"member": "a vacancy of O (built at O136), 0.4 Å into the orthorhombic Hf₀.₅Zr₀.₅O₂ from interface 2: Hf8, 2.2 Å from the defect's centre, with bonds to six O", "note": "With the defect in charge +2, O230 lies 1.3 Å from its own site in the clean stack.", "HSE06": 1.02, "r²SCAN": 0.94}, {"member": "a vacancy of O (built at O122), 1.8 Å into the orthorhombic Hf₀.₅Zr₀.₅O₂ from interface 2: Hf8, 2.2 Å from the defect's centre, with bonds to seven O", "HSE06": 0.76, "r²SCAN": 0.71, "PBEsol": 0.67}, {"member": "a vacancy of O (built at O91), 3.0 Å into the orthorhombic Hf₀.₅Zr₀.₅O₂ from interface 2: Hf20, 2.3 Å from the defect's centre, with bonds to six O", "HSE06": 0.49, "r²SCAN": 0.44, "PBEsol": 0.4}, {"member": "a vacancy of O (built at O87), 4.5 Å into the orthorhombic Hf₀.₅Zr₀.₅O₂ from interface 2: Hf19, 2.4 Å from the defect's centre, with bonds to six O", "note": "With the defect in charge +2, 4 bonds beyond the defect's own atoms have formed or broken, so the changes include a rearrangement of the stack.", "HSE06": 0.41, "r²SCAN": 0.36, "PBEsol": 0.33}, {"member": "a vacancy of O (built at O60), 5.7 Å into the orthorhombic Hf₀.₅Zr₀.₅O₂ from interface 2: Hf20, 2.2 Å from the defect's centre, with bonds to six O", "note": "With the defect in charge +2, the defect has rebonded, and left the site at which it was built; O91 lies 2.5 Å from its own site in the clean stack; O91 has moved onto the site of O60.", "HSE06": 0.47, "r²SCAN": 0.42, "PBEsol": 0.38}]}, {"quantity": "the change that the defect makes in an atom's Hf 4f binding energy, in eV, with the defect in charge 0", "methods_and_checks": ["XPS binding energies by ΔSCF in VASP 6.6.1, with plane waves to 420 eV and PAW potentials, in the screened hybrid HSE06, the meta-GGA r²SCAN and the GGA PBEsol, each self-consistent. A binding energy is the total energy with one core electron taken from one atom, less the ground state's, with the atoms held. The valence electrons relax about the hole. The hole is spherical and has no spin, and the other core electrons are frozen, so there are no multiplets, spin–orbit splittings, satellites or widths. The structures were relaxed beforehand in our DFT code's HSE06. The runs have the one k-point (¼, ¼, ¼). The electron leaves the cell, and the hole's periodic images are removed by this study's own solution of Komsa and Pasquarello's model, with the layers' calculated optical permittivities. That leaves a lone hole at its nearest interface, with the thick layer on each side going on for ever, and with any layer of under 8.5 Å between them as it is. No layer has free carriers. The defect has the lowest form that a search found near its site, from starts that were built by rule or proposed by learned potentials. It's named as it was built, and its bonds show what it became. Only a few of the added and near atoms have a hole. Most near ones were picked for a bond to an added atom or for the largest change of their potential in our DFT code, so they aren't typical. Each charge has the spin that a search for lower electronic states found in our DFT code, and keeps it with the hole. Of the charges that stayed at the defect, those given are up to three that HSE06 has lowest as the Fermi level crosses the gap of orthorhombic Hf₀.₅Zr₀.₅O₂, with the one at its top, and the neutral one of a bare O vacancy. None under −4 was tried, and those over +4 only for some impurities and added protons. The defect's own images are removed by that model too, with static permittivities, and its cell is lined up with the clean stack at the far atoms. Each binding energy is calculated as a difference from the same line in a gas. A shift uses no measured value. The valence edge of orthorhombic Hf₀.₅Zr₀.₅O₂ is its bulk's, at the layer's middle in the clean stack, in each functional's own bands, and a crystal's includes spin–orbit coupling. Its distance from this cell's last filled level is our DFT code's, with r²SCAN's for PBEsol. A measurement from the Fermi level is higher by that level's height over the edge. Against measurements, this study's HSE06 values (r²SCAN's at metals) were off on average by 0.32 eV (28.4%) in 55 shifts of atoms at interfaces or defects (with the right sign in 50 of the 51 of 0.3 eV or more), 0.33 eV (12.1%) in 16 shifts between layers (with the right sign in 16 of the 16 of 0.3 eV or more) and 0.42 eV (42% of a typical shift of 1 eV) in 38 lines counted from another element's or from a metal's Fermi level. Our marks are 25% with nine right signs in ten for each of the first two groups, and 0.5 eV for the third. By those, the first misses. Without GeO₂'s values, whose miss led us to change Ge's PAW file, the first group was 0.29 eV (26.6%) off, and the first misses. 49 more measured values have no calculated one. A measured peak's assignment to a bonding is itself often inferred, and some were measured on another shell, as Ga's and Ge's 3d. As a test of the frozen core, HSE06's shifts between gas molecules were set against all-electron ΔSCF in PySCF: Hf 4f was, on average over 3 shifts, 0.29 eV (21%) too large. Each value is one atom's, in one small model, and atoms of one bonding differ by a few tenths of an eV in a glass. The core is frozen but for the hole."], "members": [{"member": "a vacancy of O (built at O230), 0.7 Å into the amorphous SiO₂ from interface 2: Hf9, 2.5 Å from the defect's centre, with bonds to seven O", "note": "With the defect in charge 0, Si153 lies 1.7 Å from its own site in the clean stack. ", "HSE06": -0.2, "r²SCAN": -0.2, "PBEsol": -0.18}, {"member": "a vacancy of O (built at O223), 0.3 Å into the orthorhombic Hf₀.₅Zr₀.₅O₂ from interface 2: Hf6, 2.0 Å from the defect's centre, with bonds to six O and one Si", "HSE06": -0.16, "r²SCAN": -0.17, "PBEsol": -0.12}, {"member": "a vacancy of O (built at O136), 0.4 Å into the orthorhombic Hf₀.₅Zr₀.₅O₂ from interface 2: Hf8, 1.9 Å from the defect's centre, with bonds to six O", "HSE06": -0.69, "r²SCAN": -0.65, "PBEsol": -0.48}, {"member": "a vacancy of O (built at O122), 1.8 Å into the orthorhombic Hf₀.₅Zr₀.₅O₂ from interface 2: Hf8, 2.0 Å from the defect's centre, with bonds to six O", "HSE06": -0.64, "r²SCAN": -0.63, "PBEsol": -0.5}, {"member": "a vacancy of O (built at O91), 3.0 Å into the orthorhombic Hf₀.₅Zr₀.₅O₂ from interface 2: Hf20, 2.0 Å from the defect's centre, with bonds to six O", "HSE06": -0.57, "r²SCAN": -0.54, "PBEsol": -0.36}, {"member": "a vacancy of O (built at O87), 4.5 Å into the orthorhombic Hf₀.₅Zr₀.₅O₂ from interface 2: Hf19, 2.1 Å from the defect's centre, with bonds to six O", "HSE06": -0.58, "r²SCAN": -0.57, "PBEsol": -0.46}, {"member": "a vacancy of O (built at O60), 5.7 Å into the orthorhombic Hf₀.₅Zr₀.₅O₂ from interface 2: Hf20, 2.1 Å from the defect's centre, with bonds to six O", "HSE06": -0.6, "r²SCAN": -0.58, "PBEsol": -0.48}], "agreement": {"margin": 0.1, "all methods": {"on_each_member's_sign": {"agree": 7, "disagree": 0}, "on_each_pair's_order": {"agree": 11, "disagree": 0, "too_close_to_tell": 10}}, "r²SCAN against HSE06": {"on_each_member's_sign": {"agree": 7, "disagree": 0}, "on_each_pair's_order": {"agree": 11, "disagree": 0, "too_close_to_tell": 10}, "mean_difference": 0.0143, "mean_absolute_difference_as_percent_of_the_mean_size": 3.5, "mean_absolute_difference_in_changes_between_members_as_percent_of_their_mean_size": 8.8}, "PBEsol against HSE06": {"on_each_member's_sign": {"agree": 7, "disagree": 0}, "on_each_pair's_order": {"agree": 11, "disagree": 0, "too_close_to_tell": 10}, "mean_difference": 0.123, "mean_absolute_difference_as_percent_of_the_mean_size": 25.0, "mean_absolute_difference_in_changes_between_members_as_percent_of_their_mean_size": 37.2}}}, {"quantity": "the change that the defect makes in an atom's Hf 4f binding energy, in eV, with the defect in charge −2", "methods_and_checks": ["XPS binding energies by ΔSCF in VASP 6.6.1, with plane waves to 420 eV and PAW potentials, in the screened hybrid HSE06, the meta-GGA r²SCAN and the GGA PBEsol, each self-consistent. A binding energy is the total energy with one core electron taken from one atom, less the ground state's, with the atoms held. The valence electrons relax about the hole. The hole is spherical and has no spin, and the other core electrons are frozen, so there are no multiplets, spin–orbit splittings, satellites or widths. The structures were relaxed beforehand in our DFT code's HSE06. The runs have the one k-point (¼, ¼, ¼). The electron leaves the cell, and the hole's periodic images are removed by this study's own solution of Komsa and Pasquarello's model, with the layers' calculated optical permittivities. That leaves a lone hole at its nearest interface, with the thick layer on each side going on for ever, and with any layer of under 8.5 Å between them as it is. No layer has free carriers. The defect has the lowest form that a search found near its site, from starts that were built by rule or proposed by learned potentials. It's named as it was built, and its bonds show what it became. Only a few of the added and near atoms have a hole. Most near ones were picked for a bond to an added atom or for the largest change of their potential in our DFT code, so they aren't typical. Each charge has the spin that a search for lower electronic states found in our DFT code, and keeps it with the hole. Of the charges that stayed at the defect, those given are up to three that HSE06 has lowest as the Fermi level crosses the gap of orthorhombic Hf₀.₅Zr₀.₅O₂, with the one at its top, and the neutral one of a bare O vacancy. None under −4 was tried, and those over +4 only for some impurities and added protons. The defect's own images are removed by that model too, with static permittivities, and its cell is lined up with the clean stack at the far atoms. Each binding energy is calculated as a difference from the same line in a gas. A shift uses no measured value. The valence edge of orthorhombic Hf₀.₅Zr₀.₅O₂ is its bulk's, at the layer's middle in the clean stack, in each functional's own bands, and a crystal's includes spin–orbit coupling. Its distance from this cell's last filled level is our DFT code's, with r²SCAN's for PBEsol. A measurement from the Fermi level is higher by that level's height over the edge. Against measurements, this study's HSE06 values (r²SCAN's at metals) were off on average by 0.32 eV (28.4%) in 55 shifts of atoms at interfaces or defects (with the right sign in 50 of the 51 of 0.3 eV or more), 0.33 eV (12.1%) in 16 shifts between layers (with the right sign in 16 of the 16 of 0.3 eV or more) and 0.42 eV (42% of a typical shift of 1 eV) in 38 lines counted from another element's or from a metal's Fermi level. Our marks are 25% with nine right signs in ten for each of the first two groups, and 0.5 eV for the third. By those, the first misses. Without GeO₂'s values, whose miss led us to change Ge's PAW file, the first group was 0.29 eV (26.6%) off, and the first misses. 49 more measured values have no calculated one. A measured peak's assignment to a bonding is itself often inferred, and some were measured on another shell, as Ga's and Ge's 3d. As a test of the frozen core, HSE06's shifts between gas molecules were set against all-electron ΔSCF in PySCF: Hf 4f was, on average over 3 shifts, 0.29 eV (21%) too large. Each value is one atom's, in one small model, and atoms of one bonding differ by a few tenths of an eV in a glass. The core is frozen but for the hole."], "members": [{"member": "a vacancy of O (built at O223), 0.3 Å into the orthorhombic Hf₀.₅Zr₀.₅O₂ from interface 2: Hf6, 1.7 Å from the defect's centre, with bonds to six O and one Si", "HSE06": -1.95, "r²SCAN": -1.81, "PBEsol": -1.5}, {"member": "a vacancy of O (built at O122), 1.8 Å into the orthorhombic Hf₀.₅Zr₀.₅O₂ from interface 2: Hf8, 1.8 Å from the defect's centre, with bonds to five O and one Zr", "HSE06": -2.03, "r²SCAN": -1.91, "PBEsol": -1.63}, {"member": "a vacancy of O (built at O87), 4.5 Å into the orthorhombic Hf₀.₅Zr₀.₅O₂ from interface 2: Hf19, 2.1 Å from the defect's centre, with bonds to six O", "HSE06": -1.03, "r²SCAN": -1.02}, {"member": "a vacancy of O (built at O60), 5.7 Å into the orthorhombic Hf₀.₅Zr₀.₅O₂ from interface 2: Hf20, 2.1 Å from the defect's centre, with bonds to six O and one Hf", "HSE06": -1.38, "r²SCAN": -1.31, "PBEsol": -1.12}]}, {"quantity": "the change that the defect makes in an atom's O 1s binding energy, in eV, with the defect in charge −2", "methods_and_checks": ["XPS binding energies by ΔSCF in VASP 6.6.1, with plane waves to 420 eV and PAW potentials, in the screened hybrid HSE06, the meta-GGA r²SCAN and the GGA PBEsol, each self-consistent. A binding energy is the total energy with one core electron taken from one atom, less the ground state's, with the atoms held. The valence electrons relax about the hole. The hole is spherical and has no spin, and the other core electrons are frozen, so there are no multiplets, spin–orbit splittings, satellites or widths. The structures were relaxed beforehand in our DFT code's HSE06. The runs have the one k-point (¼, ¼, ¼). The electron leaves the cell, and the hole's periodic images are removed by this study's own solution of Komsa and Pasquarello's model, with the layers' calculated optical permittivities. That leaves a lone hole at its nearest interface, with the thick layer on each side going on for ever, and with any layer of under 8.5 Å between them as it is. No layer has free carriers. The defect has the lowest form that a search found near its site, from starts that were built by rule or proposed by learned potentials. It's named as it was built, and its bonds show what it became. Only a few of the added and near atoms have a hole. Most near ones were picked for a bond to an added atom or for the largest change of their potential in our DFT code, so they aren't typical. Each charge has the spin that a search for lower electronic states found in our DFT code, and keeps it with the hole. Of the charges that stayed at the defect, those given are up to three that HSE06 has lowest as the Fermi level crosses the gap of orthorhombic Hf₀.₅Zr₀.₅O₂, with the one at its top, and the neutral one of a bare O vacancy. None under −4 was tried, and those over +4 only for some impurities and added protons. The defect's own images are removed by that model too, with static permittivities, and its cell is lined up with the clean stack at the far atoms. Each binding energy is calculated as a difference from the same line in a gas, and put on an absolute scale by the measured O 1s at 539.9 eV in H₂O (as given in Huang, J. Chem. Theory Comput., 20, 7990, 2024). A shift uses no measured value. The valence edge of orthorhombic Hf₀.₅Zr₀.₅O₂ is its bulk's, at the layer's middle in the clean stack, in each functional's own bands, and a crystal's includes spin–orbit coupling. Its distance from this cell's last filled level is our DFT code's, with r²SCAN's for PBEsol. A measurement from the Fermi level is higher by that level's height over the edge. Against measurements, this study's HSE06 values (r²SCAN's at metals) were off on average by 0.32 eV (28.4%) in 55 shifts of atoms at interfaces or defects (with the right sign in 50 of the 51 of 0.3 eV or more), 0.33 eV (12.1%) in 16 shifts between layers (with the right sign in 16 of the 16 of 0.3 eV or more) and 0.42 eV (42% of a typical shift of 1 eV) in 38 lines counted from another element's or from a metal's Fermi level. Our marks are 25% with nine right signs in ten for each of the first two groups, and 0.5 eV for the third. By those, the first misses. Without GeO₂'s values, whose miss led us to change Ge's PAW file, the first group was 0.29 eV (26.6%) off, and the first misses. 49 more measured values have no calculated one. A measured peak's assignment to a bonding is itself often inferred, and some were measured on another shell, as Ga's and Ge's 3d. Of the shifts in the first two groups, O's 12 were 0.50 eV (32.1%) off. As a test of the frozen core, HSE06's shifts between gas molecules were set against all-electron ΔSCF in PySCF: O 1s was, on average over 15 shifts, 0.02 eV (1%) off. Each value is one atom's, in one small model, and atoms of one bonding differ by a few tenths of an eV in a glass. The core is frozen but for the hole."], "members": [{"member": "a vacancy of O (built at O223), 0.3 Å into the orthorhombic Hf₀.₅Zr₀.₅O₂ from interface 2: O124, 3.2 Å from the defect's centre, with bonds to two Zr and one Hf", "HSE06": -0.61, "r²SCAN": -0.55, "PBEsol": -0.45}, {"member": "a vacancy of O (built at O223), 0.3 Å into the orthorhombic Hf₀.₅Zr₀.₅O₂ from interface 2: O227, 2.2 Å from the defect's centre, with bonds to one Hf, one Si and one Zr", "HSE06": -1.36, "r²SCAN": -1.28, "PBEsol": -1.17}, {"member": "a vacancy of O (built at O122), 1.8 Å into the orthorhombic Hf₀.₅Zr₀.₅O₂ from interface 2: O208, 2.5 Å from the defect's centre, with bonds to one Si and one Zr", "HSE06": -0.52, "r²SCAN": -0.46, "PBEsol": -0.4}, {"member": "a vacancy of O (built at O122), 1.8 Å into the orthorhombic Hf₀.₅Zr₀.₅O₂ from interface 2: O91, 2.5 Å from the defect's centre, with bonds to two Zr and one Hf", "HSE06": -0.08, "r²SCAN": -0.06, "PBEsol": 0.0}, {"member": "a vacancy of O (built at O87), 4.5 Å into the orthorhombic Hf₀.₅Zr₀.₅O₂ from interface 2: O68, 2.5 Å from the defect's centre, with bonds to two Hf and two Zr", "HSE06": -0.26, "r²SCAN": -0.21, "PBEsol": -0.16}, {"member": "a vacancy of O (built at O87), 4.5 Å into the orthorhombic Hf₀.₅Zr₀.₅O₂ from interface 2: O91, 3.2 Å from the defect's centre, with bonds to two Hf and one Zr", "HSE06": -0.4, "r²SCAN": -0.35, "PBEsol": -0.24}, {"member": "a vacancy of O (built at O60), 5.7 Å into the orthorhombic Hf₀.₅Zr₀.₅O₂ from interface 2: O75, 2.4 Å from the defect's centre, with bonds to two Hf and two Zr", "HSE06": -0.28, "r²SCAN": -0.24, "PBEsol": -0.18}, {"member": "a vacancy of O (built at O60), 5.7 Å into the orthorhombic Hf₀.₅Zr₀.₅O₂ from interface 2: O91, 2.7 Å from the defect's centre, with bonds to two Hf and one Zr", "HSE06": -0.34, "r²SCAN": -0.3, "PBEsol": -0.25}], "agreement": {"margin": 0.1, "all methods": {"on_each_member's_sign": {"agree": 7, "disagree": 0, "too_close_to_tell": 1}, "on_each_pair's_order": {"agree": 21, "disagree": 0, "too_close_to_tell": 7}}, "r²SCAN against HSE06": {"on_each_member's_sign": {"agree": 7, "disagree": 0, "too_close_to_tell": 1}, "on_each_pair's_order": {"agree": 23, "disagree": 0, "too_close_to_tell": 5}, "mean_difference": 0.05, "mean_absolute_difference_as_percent_of_the_mean_size": 10.4, "mean_absolute_difference_in_changes_between_members_as_percent_of_their_mean_size": 5.0}, "PBEsol against HSE06": {"on_each_member's_sign": {"agree": 7, "disagree": 0, "too_close_to_tell": 1}, "on_each_pair's_order": {"agree": 21, "disagree": 0, "too_close_to_tell": 7}, "mean_difference": 0.125, "mean_absolute_difference_as_percent_of_the_mean_size": 26.0, "mean_absolute_difference_in_changes_between_members_as_percent_of_their_mean_size": 11.5}}}, {"quantity": "the change that the defect makes in an atom's Zr 3d binding energy, in eV, with the defect in charge −2", "methods_and_checks": ["XPS binding energies by ΔSCF in VASP 6.6.1, with plane waves to 420 eV and PAW potentials, in the screened hybrid HSE06, the meta-GGA r²SCAN and the GGA PBEsol, each self-consistent. A binding energy is the total energy with one core electron taken from one atom, less the ground state's, with the atoms held. The valence electrons relax about the hole. The hole is spherical and has no spin, and the other core electrons are frozen, so there are no multiplets, spin–orbit splittings, satellites or widths. The structures were relaxed beforehand in our DFT code's HSE06. The runs have the one k-point (¼, ¼, ¼). The electron leaves the cell, and the hole's periodic images are removed by this study's own solution of Komsa and Pasquarello's model, with the layers' calculated optical permittivities. That leaves a lone hole at its nearest interface, with the thick layer on each side going on for ever, and with any layer of under 8.5 Å between them as it is. No layer has free carriers. The defect has the lowest form that a search found near its site, from starts that were built by rule or proposed by learned potentials. It's named as it was built, and its bonds show what it became. Only a few of the added and near atoms have a hole. Most near ones were picked for a bond to an added atom or for the largest change of their potential in our DFT code, so they aren't typical. Each charge has the spin that a search for lower electronic states found in our DFT code, and keeps it with the hole. Of the charges that stayed at the defect, those given are up to three that HSE06 has lowest as the Fermi level crosses the gap of orthorhombic Hf₀.₅Zr₀.₅O₂, with the one at its top, and the neutral one of a bare O vacancy. None under −4 was tried, and those over +4 only for some impurities and added protons. The defect's own images are removed by that model too, with static permittivities, and its cell is lined up with the clean stack at the far atoms. Each binding energy is calculated as a difference from the same line in a gas. A shift uses no measured value. The valence edge of orthorhombic Hf₀.₅Zr₀.₅O₂ is its bulk's, at the layer's middle in the clean stack, in each functional's own bands, and a crystal's includes spin–orbit coupling. Its distance from this cell's last filled level is our DFT code's, with r²SCAN's for PBEsol. A measurement from the Fermi level is higher by that level's height over the edge. Against measurements, this study's HSE06 values (r²SCAN's at metals) were off on average by 0.32 eV (28.4%) in 55 shifts of atoms at interfaces or defects (with the right sign in 50 of the 51 of 0.3 eV or more), 0.33 eV (12.1%) in 16 shifts between layers (with the right sign in 16 of the 16 of 0.3 eV or more) and 0.42 eV (42% of a typical shift of 1 eV) in 38 lines counted from another element's or from a metal's Fermi level. Our marks are 25% with nine right signs in ten for each of the first two groups, and 0.5 eV for the third. By those, the first misses. Without GeO₂'s values, whose miss led us to change Ge's PAW file, the first group was 0.29 eV (26.6%) off, and the first misses. 49 more measured values have no calculated one. A measured peak's assignment to a bonding is itself often inferred, and some were measured on another shell, as Ga's and Ge's 3d. As a test of the frozen core, HSE06's shifts between gas molecules were set against all-electron ΔSCF in PySCF: Zr 3d was, in one shift, 0.09 eV (4%) too large. Each value is one atom's, in one small model, and atoms of one bonding differ by a few tenths of an eV in a glass. The core is frozen but for the hole."], "members": [{"member": "a vacancy of O (built at O223), 0.3 Å into the orthorhombic Hf₀.₅Zr₀.₅O₂ from interface 2: Zr1, 2.3 Å from the defect's centre, with bonds to six O", "HSE06": -2.2, "r²SCAN": -2.01, "PBEsol": -1.77}, {"member": "a vacancy of O (built at O122), 1.8 Å into the orthorhombic Hf₀.₅Zr₀.₅O₂ from interface 2: Zr13, 2.1 Å from the defect's centre, with bonds to six O", "HSE06": -2.64, "r²SCAN": -2.36, "PBEsol": -2.04}, {"member": "a vacancy of O (built at O87), 4.5 Å into the orthorhombic Hf₀.₅Zr₀.₅O₂ from interface 2: Zr24, 2.0 Å from the defect's centre, with bonds to six O", "HSE06": -2.62, "r²SCAN": -2.31, "PBEsol": -1.99}, {"member": "a vacancy of O (built at O60), 5.7 Å into the orthorhombic Hf₀.₅Zr₀.₅O₂ from interface 2: Zr24, 1.7 Å from the defect's centre, with bonds to six O", "HSE06": -2.65, "r²SCAN": -2.37, "PBEsol": -2.05}], "agreement": {"margin": 0.1, "all methods": {"on_each_member's_sign": {"agree": 4, "disagree": 0}, "on_each_pair's_order": {"agree": 3, "disagree": 0, "too_close_to_tell": 3}}, "r²SCAN against HSE06": {"on_each_member's_sign": {"agree": 4, "disagree": 0}, "on_each_pair's_order": {"agree": 3, "disagree": 0, "too_close_to_tell": 3}, "mean_difference": 0.265, "mean_absolute_difference_as_percent_of_the_mean_size": 10.5, "mean_absolute_difference_in_changes_between_members_as_percent_of_their_mean_size": 26.3}, "PBEsol against HSE06": {"on_each_member's_sign": {"agree": 4, "disagree": 0}, "on_each_pair's_order": {"agree": 3, "disagree": 0, "too_close_to_tell": 3}, "mean_difference": 0.565, "mean_absolute_difference_as_percent_of_the_mean_size": 22.4, "mean_absolute_difference_in_changes_between_members_as_percent_of_their_mean_size": 43.8}}}, {"quantity": "the change that the defect makes in an atom's Zr 3d binding energy, in eV, with the defect in charge +2", "methods_and_checks": ["XPS binding energies by ΔSCF in VASP 6.6.1, with plane waves to 420 eV and PAW potentials, in the screened hybrid HSE06, the meta-GGA r²SCAN and the GGA PBEsol, each self-consistent. A binding energy is the total energy with one core electron taken from one atom, less the ground state's, with the atoms held. The valence electrons relax about the hole. The hole is spherical and has no spin, and the other core electrons are frozen, so there are no multiplets, spin–orbit splittings, satellites or widths. The structures were relaxed beforehand in our DFT code's HSE06. The runs have the one k-point (¼, ¼, ¼). The electron leaves the cell, and the hole's periodic images are removed by this study's own solution of Komsa and Pasquarello's model, with the layers' calculated optical permittivities. That leaves a lone hole at its nearest interface, with the thick layer on each side going on for ever, and with any layer of under 8.5 Å between them as it is. No layer has free carriers. The defect has the lowest form that a search found near its site, from starts that were built by rule or proposed by learned potentials. It's named as it was built, and its bonds show what it became. Only a few of the added and near atoms have a hole. Most near ones were picked for a bond to an added atom or for the largest change of their potential in our DFT code, so they aren't typical. Each charge has the spin that a search for lower electronic states found in our DFT code, and keeps it with the hole. Of the charges that stayed at the defect, those given are up to three that HSE06 has lowest as the Fermi level crosses the gap of orthorhombic Hf₀.₅Zr₀.₅O₂, with the one at its top, and the neutral one of a bare O vacancy. None under −4 was tried, and those over +4 only for some impurities and added protons. The defect's own images are removed by that model too, with static permittivities, and its cell is lined up with the clean stack at the far atoms. Each binding energy is calculated as a difference from the same line in a gas. A shift uses no measured value. The valence edge of orthorhombic Hf₀.₅Zr₀.₅O₂ is its bulk's, at the layer's middle in the clean stack, in each functional's own bands, and a crystal's includes spin–orbit coupling. Its distance from this cell's last filled level is our DFT code's, with r²SCAN's for PBEsol. A measurement from the Fermi level is higher by that level's height over the edge. Against measurements, this study's HSE06 values (r²SCAN's at metals) were off on average by 0.32 eV (28.4%) in 55 shifts of atoms at interfaces or defects (with the right sign in 50 of the 51 of 0.3 eV or more), 0.33 eV (12.1%) in 16 shifts between layers (with the right sign in 16 of the 16 of 0.3 eV or more) and 0.42 eV (42% of a typical shift of 1 eV) in 38 lines counted from another element's or from a metal's Fermi level. Our marks are 25% with nine right signs in ten for each of the first two groups, and 0.5 eV for the third. By those, the first misses. Without GeO₂'s values, whose miss led us to change Ge's PAW file, the first group was 0.29 eV (26.6%) off, and the first misses. 49 more measured values have no calculated one. A measured peak's assignment to a bonding is itself often inferred, and some were measured on another shell, as Ga's and Ge's 3d. As a test of the frozen core, HSE06's shifts between gas molecules were set against all-electron ΔSCF in PySCF: Zr 3d was, in one shift, 0.09 eV (4%) too large. Each value is one atom's, in one small model, and atoms of one bonding differ by a few tenths of an eV in a glass. The core is frozen but for the hole."], "members": [{"member": "a vacancy of O (built at O223), 0.3 Å into the orthorhombic Hf₀.₅Zr₀.₅O₂ from interface 2: Zr1, 2.4 Å from the defect's centre, with bonds to six O", "note": "With the defect in charge +2, the defect has rebonded, and left the site at which it was built; O124 lies 1.4 Å from its own site in the clean stack; O227 lies 2.1 Å from its own site in the clean stack; O227 has moved onto the site of O223; 5 bonds beyond the defect's own atoms have formed or broken, so the changes include a rearrangement of the stack.", "HSE06": 0.35, "r²SCAN": 0.32, "PBEsol": 0.29}, {"member": "a vacancy of O (built at O136), 0.4 Å into the orthorhombic Hf₀.₅Zr₀.₅O₂ from interface 2: Zr3, 2.2 Å from the defect's centre, with bonds to seven O", "note": "With the defect in charge +2, O230 lies 1.3 Å from its own site in the clean stack.", "HSE06": 0.73, "r²SCAN": 0.68, "PBEsol": 0.62}, {"member": "a vacancy of O (built at O122), 1.8 Å into the orthorhombic Hf₀.₅Zr₀.₅O₂ from interface 2: Zr13, 2.4 Å from the defect's centre, with bonds to seven O", "HSE06": 0.27, "r²SCAN": 0.24, "PBEsol": 0.22}, {"member": "a vacancy of O (built at O91), 3.0 Å into the orthorhombic Hf₀.₅Zr₀.₅O₂ from interface 2: Zr13, 2.4 Å from the defect's centre, with bonds to six O", "HSE06": 0.46, "r²SCAN": 0.42, "PBEsol": 0.39}, {"member": "a vacancy of O (built at O87), 4.5 Å into the orthorhombic Hf₀.₅Zr₀.₅O₂ from interface 2: Zr24, 2.5 Å from the defect's centre, with bonds to six O", "note": "With the defect in charge +2, 4 bonds beyond the defect's own atoms have formed or broken, so the changes include a rearrangement of the stack.", "HSE06": 0.21, "r²SCAN": 0.17, "PBEsol": 0.15}, {"member": "a vacancy of O (built at O60), 5.7 Å into the orthorhombic Hf₀.₅Zr₀.₅O₂ from interface 2: Zr24, 2.2 Å from the defect's centre, with bonds to seven O", "note": "With the defect in charge +2, the defect has rebonded, and left the site at which it was built; O91 lies 2.5 Å from its own site in the clean stack; O91 has moved onto the site of O60.", "HSE06": 0.41, "r²SCAN": 0.38, "PBEsol": 0.34}], "agreement": {"margin": 0.1, "all methods": {"on_each_member's_sign": {"agree": 6, "disagree": 0}, "on_each_pair's_order": {"agree": 10, "disagree": 0, "too_close_to_tell": 5}}, "r²SCAN against HSE06": {"on_each_member's_sign": {"agree": 6, "disagree": 0}, "on_each_pair's_order": {"agree": 10, "disagree": 0, "too_close_to_tell": 5}, "mean_difference": -0.0367, "mean_absolute_difference_as_percent_of_the_mean_size": 9.1, "mean_absolute_difference_in_changes_between_members_as_percent_of_their_mean_size": 4.3}, "PBEsol against HSE06": {"on_each_member's_sign": {"agree": 6, "disagree": 0}, "on_each_pair's_order": {"agree": 10, "disagree": 0, "too_close_to_tell": 5}, "mean_difference": -0.07, "mean_absolute_difference_as_percent_of_the_mean_size": 17.3, "mean_absolute_difference_in_changes_between_members_as_percent_of_their_mean_size": 10.5}}}, {"quantity": "the change that the defect makes in an atom's Zr 3d binding energy, in eV, with the defect in charge 0", "methods_and_checks": ["XPS binding energies by ΔSCF in VASP 6.6.1, with plane waves to 420 eV and PAW potentials, in the screened hybrid HSE06, the meta-GGA r²SCAN and the GGA PBEsol, each self-consistent. A binding energy is the total energy with one core electron taken from one atom, less the ground state's, with the atoms held. The valence electrons relax about the hole. The hole is spherical and has no spin, and the other core electrons are frozen, so there are no multiplets, spin–orbit splittings, satellites or widths. The structures were relaxed beforehand in our DFT code's HSE06. The runs have the one k-point (¼, ¼, ¼). The electron leaves the cell, and the hole's periodic images are removed by this study's own solution of Komsa and Pasquarello's model, with the layers' calculated optical permittivities. That leaves a lone hole at its nearest interface, with the thick layer on each side going on for ever, and with any layer of under 8.5 Å between them as it is. No layer has free carriers. The defect has the lowest form that a search found near its site, from starts that were built by rule or proposed by learned potentials. It's named as it was built, and its bonds show what it became. Only a few of the added and near atoms have a hole. Most near ones were picked for a bond to an added atom or for the largest change of their potential in our DFT code, so they aren't typical. Each charge has the spin that a search for lower electronic states found in our DFT code, and keeps it with the hole. Of the charges that stayed at the defect, those given are up to three that HSE06 has lowest as the Fermi level crosses the gap of orthorhombic Hf₀.₅Zr₀.₅O₂, with the one at its top, and the neutral one of a bare O vacancy. None under −4 was tried, and those over +4 only for some impurities and added protons. The defect's own images are removed by that model too, with static permittivities, and its cell is lined up with the clean stack at the far atoms. Each binding energy is calculated as a difference from the same line in a gas. A shift uses no measured value. The valence edge of orthorhombic Hf₀.₅Zr₀.₅O₂ is its bulk's, at the layer's middle in the clean stack, in each functional's own bands, and a crystal's includes spin–orbit coupling. Its distance from this cell's last filled level is our DFT code's, with r²SCAN's for PBEsol. A measurement from the Fermi level is higher by that level's height over the edge. Against measurements, this study's HSE06 values (r²SCAN's at metals) were off on average by 0.32 eV (28.4%) in 55 shifts of atoms at interfaces or defects (with the right sign in 50 of the 51 of 0.3 eV or more), 0.33 eV (12.1%) in 16 shifts between layers (with the right sign in 16 of the 16 of 0.3 eV or more) and 0.42 eV (42% of a typical shift of 1 eV) in 38 lines counted from another element's or from a metal's Fermi level. Our marks are 25% with nine right signs in ten for each of the first two groups, and 0.5 eV for the third. By those, the first misses. Without GeO₂'s values, whose miss led us to change Ge's PAW file, the first group was 0.29 eV (26.6%) off, and the first misses. 49 more measured values have no calculated one. A measured peak's assignment to a bonding is itself often inferred, and some were measured on another shell, as Ga's and Ge's 3d. As a test of the frozen core, HSE06's shifts between gas molecules were set against all-electron ΔSCF in PySCF: Zr 3d was, in one shift, 0.09 eV (4%) too large. Each value is one atom's, in one small model, and atoms of one bonding differ by a few tenths of an eV in a glass. The core is frozen but for the hole."], "members": [{"member": "a vacancy of O (built at O223), 0.3 Å into the orthorhombic Hf₀.₅Zr₀.₅O₂ from interface 2: Zr1, 2.5 Å from the defect's centre, with bonds to six O", "HSE06": -0.32, "r²SCAN": -0.33, "PBEsol": -0.31}, {"member": "a vacancy of O (built at O136), 0.4 Å into the orthorhombic Hf₀.₅Zr₀.₅O₂ from interface 2: Zr3, 1.8 Å from the defect's centre, with bonds to six O", "HSE06": -1.27, "r²SCAN": -1.1, "PBEsol": -0.91}, {"member": "a vacancy of O (built at O122), 1.8 Å into the orthorhombic Hf₀.₅Zr₀.₅O₂ from interface 2: Zr13, 2.2 Å from the defect's centre, with bonds to six O", "HSE06": -1.07, "PBEsol": -0.87}, {"member": "a vacancy of O (built at O91), 3.0 Å into the orthorhombic Hf₀.₅Zr₀.₅O₂ from interface 2: Zr13, 2.0 Å from the defect's centre, with bonds to six O", "HSE06": -1.35, "r²SCAN": -1.16, "PBEsol": -0.96}, {"member": "a vacancy of O (built at O87), 4.5 Å into the orthorhombic Hf₀.₅Zr₀.₅O₂ from interface 2: Zr24, 2.2 Å from the defect's centre, with bonds to six O", "HSE06": -1.0, "r²SCAN": -0.91, "PBEsol": -0.79}, {"member": "a vacancy of O (built at O60), 5.7 Å into the orthorhombic Hf₀.₅Zr₀.₅O₂ from interface 2: Zr24, 2.1 Å from the defect's centre, with bonds to six O", "HSE06": -1.07, "r²SCAN": -0.95, "PBEsol": -0.81}]}]}